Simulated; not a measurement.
{"formula": "Hf3Cu4Si2", "space_group": "P-62m", "property": "dilute substitutional solute", "of": {"solute": "In"}, "method": {"name": "r²SCAN supercell, relaxed in a fixed cell and corrected for its strain", "program": "dft", "known_error": "In pure non-magnetic metals, plain r²SCAN missed 22 measured heats of solution by 0.13 eV on average and up to 0.5, 32 changes of volume by 0.6 Å³ and up to 3.8, with transition metals' the worst, and 18 bindings with a vacancy by 0.07 eV and up to 0.2, and all three heats at saturation were 0.3 to 0.7 eV too high; no compound was checked."}, "notes": ["One atom of In took the place of one of Cu or Si or Hf in a supercell of 54 atoms that repeats every 10.1 Å, and the atoms were relaxed in the fixed cell. Each of four unlike sites was calculated.", "An element's sites are numbered in the order in which the structure lists them.", "The values leave out spin–orbit coupling."], "structure": {"cell": {"a": 6.264, "c": 3.958}, "sites": [["Hf", "3f", 0.4129, 0, 0], ["Cu", "1a", 0, 0, 0], ["Cu", "3g", 0.7533, 0, 0.5], ["Si", "2d", "1/3", "2/3", 0.5]], "relaxed_in": "r²SCAN", "starting_structure": "a calculated one from the Materials Project"}, "values": {"replaces": "Cu", "site": ["Cu", "1a", 0, 0, 0], "heat_of_solution_from_its_element_eV": 0.51, "chemical_potential_of_the_replaced_atom_for_that_heat_from_its_element_eV": -0.13, "heat_of_solution_at_saturation_eV": 0.61, "change_of_volume_Å3_per_solute_atom": 10.9}, "ground_state": {"method": "r²SCAN", "program": "dft", "energy_above_hull_meV_per_atom": 0, "magnetic_order": "none"}, "notes_on_the_results": {"notes": ["Its heat of solution on Cu1 is 0.51 eV, counted from tetragonal In (space group I4/mmm). That is for the growth of the host that favours the solute most, with a chemical potential, counted from the element at 0 K, of −0.13 eV for Cu, in equilibrium with solid Hf₃Si₂ from the Materials Project. The heat would be 0.59 eV on Si, 0.71 eV on Cu2 and 1.50 eV on Hf, in the growth that favours each. So those differences needn't be site preferences. The In prefers the site of Cu1 to that of Si by 0.32 eV where the host is grown poorest in Cu, the site of Cu1 to that of Si by 0.05 eV where it is poorest in Si, and the site of Cu1 to that of Si by 0.50 eV where it is poorest in Hf. At saturation the heat on Cu1 is 0.61 eV, with chemical potentials, counted from the elements at 0 K, of −0.10 eV for In and −0.13 eV for Cu, in equilibrium with solid HfCuSi from the Materials Project, solid Hf₂In₅ from the Materials Project and solid Hf₃Si₂ from the Materials Project. The higher the heat at saturation, the less dissolves.", "With the In on Cu1, relaxing moves the nearest atoms: 6 Cu by 0.10 Å outwards; 3 Hf by 0.23 Å outwards. The In stays on the site, and as nearest neighbours has 6 Cu at 2.61 Å and 3 Hf at 2.81 Å. By the cell's stress and the host's bulk modulus, each atom of In would swell the crystal by 10.9 Å³, or 73% of a mean atom's volume. For the fixed cell's strain, 0.05 eV has been taken off its energy there. For a large misfit, larger cells changed the heats by up to 0.2 eV in our three tests, and may change them by more. This state has no moments, and no run started with one on the solute.", "On Si the In would change the volume by +9.9 Å³, and has 3 Cu at 2.55 Å and 6 Hf at 2.82 Å. On Cu2 it would change the volume by +9.9 Å³, and has 4 Cu at 2.53 to 2.65 Å and 2 Si at 2.63 Å. On Hf it would change the volume by +2.1 Å³, and has 7 Cu at 2.55 to 3.05 Å and 4 Si at 2.78 Å.", "No site between the atoms was calculated. Each cell was relaxed again after the In had been pushed 0.3 Å off its place, so that no symmetry could hold it. That gained no more than 0.02 eV. A lower form may still have been missed. Zero-point motion and the entropy of vibrations are left out."]}, "run_times": {"this_property": ["Choice of a supercell: 2 s on 16 vCPUs (Intel Xeon).", "r²SCAN single point, 3 runs (9 atoms, 1,458 k-points): 35 to 39 s each on 4 vCPUs (Intel Xeon), summing to 1.9 min.", "r²SCAN single point, 8 runs (54 atoms): from 73 s (3×3×3 k-mesh, spin-polarised) to 5.5 min (243 k-points) on 16 vCPUs (AMD EPYC), summing to 23 min.", "r²SCAN relaxation in a fixed cell, 12 runs (54 atoms, 3×3×3 k-mesh): from 33 s to 2.3 min (both of those: 5 steps) on 16 vCPUs (AMD EPYC), summing to 17 min.", "Together these used 11 vCPU-hours.", "Its runs, timed or not, include those on the perfect crystal, but not any shared ones behind its elements' energies and its competing phases."]}}